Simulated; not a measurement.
{"formula": "Na2ReF7", "space_group": "C2/c", "property": "magnetic ground state among collinear orders", "method": {"name": "r²SCAN", "program": "dft", "known_error": "On insulators without a U in our tests, it told rightly whether a magnet has a net moment or is an antiferromagnet in 124 of 135, missed measured ordered moments by 0.4 μB on average, and gave an order to 9 of 22 that really have none. Its competing phases and elements may have used any of our builds. Put on one zero, their energies agreed within 0.13 meV per atom in nine of ten, but about one magnetic run in fifty ended in another state."}, "notes": ["The moments are spins alone, and a site's is that within a sphere whose radius is about 0.4 of its atom's shortest bond. That holds only a third to three quarters of a 4d or 5d ion's spin.", "A label such as F2 counts that element's sites, in the structure's order.", "The values with spin–orbit coupling rest on a further run, with no atom moved and the spins started along c. All the others leave it out.", "With spin–orbit coupling a gap in r²SCAN is usually too narrow, so it needn't be nearer the real one than the gap without.", "The magnetic orders were compared without spin–orbit coupling, which is strong on Re, and can change which is lowest."], "caution": "Some of these results are doubtful; see the notes after them.", "values": {"magnetic_order": "antiferromagnetic", "kind_of_order_is_decided_in_this_method": true, "net_moment_μB_per_formula_unit": 0.0, "site_moments_μB": {"Re": [0.98, -0.98], "F2": [0.06, -0.06], "F3": [0.03, -0.03], "F4": [0.04, -0.04]}, "with_spin_orbit": {"sizes_of_spin_moments_μB": {"Re": 0.96}}, "without_it_on_the_same_k_points": {"sizes_of_spin_moments_μB": {"Re": 0.98}}, "list_of_orders": [{"order": "the ground state's order (spins opposed in all of the Re–Re pairs at 4.58 Å, all at 5.16 Å and none at 6.95 Å)", "energy_meV_per_magnetic_atom": -3.3}, {"order": "spins opposed in all of the Re–Re pairs at 4.58 Å, half at 5.16 Å and half at 6.95 Å", "energy_meV_per_magnetic_atom": -3.0}, {"order": "spins opposed in all of the Re–Re pairs at 4.58 Å, none at 5.16 Å and all at 6.95 Å", "energy_meV_per_magnetic_atom": -2.8}, {"order": "spins opposed in half of the Re–Re pairs at 4.58 Å, all at 5.16 Å and half at 6.95 Å", "energy_meV_per_magnetic_atom": -1.9}, {"order": "parallel spins", "energy_meV_per_magnetic_atom": 0}]}, "structure": {"cell": {"a": 12.469, "b": 6.135, "c": 8.615, "beta": 128.01}, "sites": [["Na", "8f", 0.1927, 0.0806, 0.2887], ["Re", "4e", 0, 0.6261, 0.25], ["F", "4e", 0, 0.9428, 0.25], ["F", "8f", 0.0872, 0.3272, 0.027], ["F", "8f", 0.1192, 0.3723, 0.3766], ["F", "8f", 0.1627, 0.2995, 0.7774]], "relaxed_in": "r²SCAN", "starting_structure": "a calculated one from the Alexandria database"}, "ground_state": {"method": "r²SCAN", "program": "dft", "energy_above_hull_meV_per_atom": 2}, "notes_on_the_results": {"notes": ["By their coarse meshes of k-points, the list's energies can be several meV off.", "Spins are opposed in all of the Re–Re pairs at 4.58 Å and in all at 5.16 Å. The spins form alternating (001) layers, 3.4 Å apart.", "This is the lowest state found from 11 collinear starts. The list's distances and energies, per Re, are from rougher runs with fewer k-points, on the structure relaxed from parallel spins. With the full k-points, and relaxed only where that promised a gain, this state lies 3.3 meV per Re below parallel spins. Relaxing this order promised next to no gain, so its structure is the one to which the parallel start relaxed. The list leaves out further states, from −1.7 up.", "Without a U, the gap in r²SCAN of a compound with moments on an open d shell can be several times too narrow."]}}